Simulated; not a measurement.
{"film": "phosphosilicate glass with one P to eight Si", "guest": "Mo", "method": "Plane-wave PAW DFT in our DFT code, at Γ, in fixed periodic cells with one added atom of the guest. Many starts were proposed by a learned potential, and r²SCAN found every structure here, with a cutoff of 330 eV, coarse grids and a held total spin. Energies are single points at those structures, with a free spin and the program's search for lower electronic states, in r²SCAN, r²SCAN+rVV10 and PBEsol at 570 eV, and in HSE06 and DD-PBE0 at 510 eV. (The cutoffs are smooth, and the program's warnings quote their upper ends, 10% higher.) Another method may prefer another site, spin or path than r²SCAN's. DD-PBE0 is PBE0 with 1/ε∞ of exact exchange, here 0.46. A full shell with a wide gap was tested for a magnetic state only in r²SCAN. There is no spin–orbit coupling, and no thermal or zero-point term. A cell's highest filled and lowest empty Kohn–Sham levels are given where they lie at the guest, shifted for its images, which can put them outside the gap.", "cells": "The film is modelled by 5 periodic cells, with no surface, which were chosen from 12 for a low energy and a wide gap. Each was built from chosen groups, with no dangling bond, by Wooten, Winer and Weaire's bond switching on our own rough springs, at a chosen 2.2 g/cm³, so its chemistry is assumed, and a deposited film has more defects. The learned potential PET-MAD-S 1.6 then relaxed each, with or without a brief anneal, and kept whichever of 50 or more local disturbances lowered it, and r²SCAN+rVV10 relaxed it to zero stress. This record uses 3 of them.", "check_against_measurements": "We found no measured energy of solution or charge level to check these against. Ten ions' bonds in silica, two silicate glasses and As₂Se₃ were a mean of 3.7% from those in X-ray absorption, and mostly too long, which missed our mark of 3%. The measured ions have compensating charges nearby, which these lack, and six are in a glass of another composition.", "known_errors": "Cells scatter by a median 0.14 eV, and in 10 trials another seed's first search moved the stablest energy by a mean of 0.15 eV (each about 6% of a typical one), and at worst by 0.65 eV. In cells four times as large, 9 energies at charge +1 moved by a mean of 0.02 eV (about 1%), 16 at +2 by 0.10 eV (2%), and 10 at higher charges by 0.25 eV (5%), and at worst by 0.53 eV. About a tenth of charged sites have a potential that is centred away from the guest, and can be further off. VASP's r²SCAN, at the same structures, differed from 21 energies of solution by a mean of 0.04 eV (1.5%). A search twice as hard found a site over 0.1 eV lower for 16 of 81 charges, and ended that much higher for 3. Real films have rarer and deeper sites, and other defects, than a few small cells do, and their density may differ.", "film_alone": {"atoms_in_a_cell": {"Si": 32, "P": 4, "O": 74}, "density_g_per_cm3": 2.31, "r²SCAN_permittivity_at_Γ_as_a_median_of_three_cells": {"static": 4.0, "optical": 2.19}, "gap_at_Γ_eV": {"r²SCAN": 6.0, "r²SCAN+rVV10": 5.88, "PBEsol": 5.3, "HSE06": 7.1, "DD-PBE0": 10.04}}, "definitions": "An energy of solution is that of moving one atom from its own crystal (bcc Mo, relaxed in each semilocal method on a dense mesh), or from the vacuum, to the lowest site found in a cell. Any electrons go to or from the middle of that method's gap. A real contact sets another Fermi level, and each eV higher adds the charge × 1 eV, so a negative energy needn't mean that the metal dissolves. A charge is the whole cell's, and needn't be the guest's oxidation state. Its images are corrected by Kumagai and Oba's scheme. Charges from 0 to +3 were tried. A learned potential relaxed over 100 starts in a cell, in its voids and its bonds, and at each charge r²SCAN relaxed the lowest few and some others. In cell 2 r²SCAN also started from low sites found there for Al. The guest replaces no atom, so a slow reaction with the film could end lower. A charge has values only if r²SCAN leaves no loose electron, hole or spin in the film in at least half of the cells, though the film's own bonds may take up or give a pair of electrons. A level under 0 or over the gap lies in a band. Two of the film's atoms count as bonded up to 0.33 Å over their covalent radii's sum, unless both are Si, Ge, B or P and they share two or more N, O or C neighbours. A bond is listed as broken or made only if their distance also changes by over 0.5 Å, and a metal's contacts with metals, Si or Ge aren't listed.", "stablest_charge_at_mid-gap": {"r²SCAN": "0", "PBEsol": "0", "HSE06": "0", "DD-PBE0": "+2"}, "its_mean_energy_of_solution_eV": {"from_its_crystal": {"r²SCAN": 2.81, "PBEsol": 3.03}, "from_the_free_atom": {"r²SCAN": -2.8, "r²SCAN+rVV10": -3.19, "PBEsol": -4.09}}, "references'_moments_μB": {"the_free_atom": 6.0}, "mean_charge_levels_over_the_valence_edge_eV": {"r²SCAN": {"+3/+2": 0.5, "+2/0": 2.34}, "r²SCAN+rVV10": {"+3/+2": 0.54}, "PBEsol": {"+3/+2": 0.33, "+2/0": 1.72}, "HSE06": {"+3/+2": 1.26, "+2/+1": 3.42, "+1/0": 3.55}, "DD-PBE0": {"+3/+2": 3.04, "+2/+1": 5.53, "+1/0": 6.11}}, "methods_agree_on": {"the_stablest_charge": false, "the_sign_from_its_crystal": true, "the_sign_from_the_free_atom": true}, "by_charge": {"0": {"mean_from_its_crystal_eV": {"r²SCAN": 2.81, "PBEsol": 3.03}, "mean_from_the_free_atom_eV": {"r²SCAN": -2.8, "r²SCAN+rVV10": -3.19, "PBEsol": -4.09, "DD-PBE0": -0.81}, "r²SCAN_lowest_sites": {"cell 1": {"film's_bonds_changed": {"broken": {"P–O": 3}}, "neighbours_Å": "O 1.89, O 1.93, O 2.01, P 2.11, O 2.22", "guest's_Bader_charge_e": 1.9, "cell's_moment_μB": 0, "highest_filled_level": {"over_the_film's_valence_edge_eV": 1.68, "share_on_the_guest": 0.38}, "lowest_empty_level": {"over_the_film's_valence_edge_eV": 4.08, "share_on_the_guest": 0.6}}, "cell 2": {"film's_bonds_changed": {"broken": {"P–O": 3}}, "neighbours_Å": "O 1.67, O 1.90, O 1.91, P 2.24", "guest's_Bader_charge_e": 2.11, "cell's_moment_μB": 0, "highest_filled_level": {"over_the_film's_valence_edge_eV": 1.7, "share_on_the_guest": 0.29}, "lowest_empty_level": {"over_the_film's_valence_edge_eV": 4.15, "share_on_the_guest": 0.56}, "atoms_within_3.6_Å_of_the_guest_xyz": "O 0.32 1.39 -0.86; O -0.40 -1.62 -0.91; O 1.32 -0.51 1.28; P -1.90 0.65 1.00; O -1.86 -0.90 1.60; Si 0.65 -2.21 -2.01; O 2.16 -1.76 -1.58; Si 1.95 -0.06 2.67"}, "cell 3": {"film's_bonds_changed": {"broken": {"P–O": 3}}, "neighbours_Å": "O 1.67, O 1.89, O 1.90, P 2.25", "guest's_Bader_charge_e": 2.11, "cell's_moment_μB": 0, "highest_filled_level": {"over_the_film's_valence_edge_eV": 1.56, "share_on_the_guest": 0.31}, "lowest_empty_level": {"over_the_film's_valence_edge_eV": 3.72, "share_on_the_guest": 0.45}}}}, "+2": {"mean_from_its_crystal_eV": {"r²SCAN": 4.12, "r²SCAN+rVV10": 4.01, "PBEsol": 4.89}, "mean_from_the_free_atom_eV": {"r²SCAN": -1.5, "r²SCAN+rVV10": -1.98, "PBEsol": -2.23, "HSE06": -1.86}, "r²SCAN_lowest_sites": {"cell 1": {"charge_correction_in_that_eV": 1.49, "film's_bonds_changed": {"broken": {"Si–O": 1}, "made": {"Si–O": 1}}, "guest's_Bader_charge_e": 1.5, "cell's_moment_μB": 4.0, "guest's_Hirshfeld_moment_μB": 3.5, "highest_filled_level": {"over_the_film's_valence_edge_eV": 0.93, "share_on_the_guest": 0.76}, "lowest_empty_level": {"over_the_film's_valence_edge_eV": 3.51, "share_on_the_guest": 0.66}}, "cell 2": {"charge_correction_in_that_eV": 1.44, "film's_bonds_changed": {"broken": {"Si–O": 2, "P–O": 1}, "made": {"Si–O": 2}}, "neighbours_Å": "O 1.88, O 1.90, O 1.98, O 2.03, O 2.31", "guest's_Bader_charge_e": 2.27, "cell's_moment_μB": 2.0, "guest's_Hirshfeld_moment_μB": 1.59, "highest_filled_level": {"over_the_film's_valence_edge_eV": 0.72, "share_on_the_guest": 0.6}, "lowest_empty_level": {"over_the_film's_valence_edge_eV": 2.61, "share_on_the_guest": 0.6}}}}, "+3": {"mean_from_its_crystal_eV": {"r²SCAN": 6.62, "r²SCAN+rVV10": 6.41, "PBEsol": 7.21}, "mean_from_the_free_atom_eV": {"r²SCAN": 1.0, "r²SCAN+rVV10": 0.43, "PBEsol": 0.09, "HSE06": 0.43, "DD-PBE0": -0.43}, "r²SCAN_lowest_sites": {"cell 1": {"charge_correction_in_that_eV": 3.42, "film's_bonds_changed": {"broken": {"Si–O": 1}, "made": {"Si–O": 1}}, "guest's_Bader_charge_e": 2.02, "cell's_moment_μB": 3.0, "guest's_Hirshfeld_moment_μB": 2.55, "highest_filled_level": {"over_the_film's_valence_edge_eV": -1.27, "share_on_the_guest": 0.66}, "lowest_empty_level": {"over_the_film's_valence_edge_eV": 0.59, "share_on_the_guest": 0.72}}, "cell 2": {"charge_correction_in_that_eV": 3.04, "film's_bonds_changed": {"broken": {"Si–O": 1}, "made": {"Si–O": 2}}, "neighbours_Å": "O 1.96, O 2.05, O 2.14, O 2.17, O 2.38", "guest's_Bader_charge_e": 1.95, "cell's_moment_μB": 3.0, "guest's_Hirshfeld_moment_μB": 2.53, "highest_filled_level": {"over_the_film's_valence_edge_eV": -0.56, "share_on_the_guest": 0.65}, "lowest_empty_level": {"over_the_film's_valence_edge_eV": 0.98, "share_on_the_guest": 0.7}}, "cell 3": {"charge_correction_in_that_eV": 3.51, "film's_bonds_changed": {"broken": {"Si–O": 1}, "made": {"Si–O": 1}}, "neighbours_Å": "O 2.01, O 2.02, O 2.14, O 2.19, O 2.52", "guest's_Bader_charge_e": 2.03, "cell's_moment_μB": 3.0, "guest's_Hirshfeld_moment_μB": 2.56, "highest_filled_level": {"over_the_film's_valence_edge_eV": -1.92, "share_on_the_guest": 0.66}, "lowest_empty_level": {"over_the_film's_valence_edge_eV": -0.12, "share_on_the_guest": 0.73}}}}}, "doubts": ["Some of these results are doubtful; see the notes after them."], "notes_on_the_results": {"doubts": ["No lower charge than the stablest was tried.", "At charge 0 in cell 2, the state in DD-PBE0 has opposite spins on different atoms, but the structure was found without spin.", "At charge 0 in cell 3, the state in DD-PBE0 has opposite spins on different atoms, but the structure was found without spin.", "At charge +1, the cells' sites rank quite differently in PBEsol, HSE06 and DD-PBE0 than in r²SCAN, so the mean there is probably too high, and its levels unsure.", "At charge +2, the cells' sites rank quite differently in PBEsol and DD-PBE0 than in r²SCAN, so the mean there is probably too high, and its levels unsure."]}, "run_times": ["the guest's starting places, by geometry alone, 3 runs: 13 to 15 s each on 4 vCPUs (Intel Xeon).", "relaxations with a learned potential, and not DFT, 24 runs (111 atoms): 4 to 58 s each on one shared H100.", "relaxations at each charge, in r²SCAN at the searches' cutoff, in our DFT code, 3 runs (111 atoms): 224 to 237 s each on one H200.", "relaxations at each charge, in r²SCAN at the searches' cutoff, in our DFT code, 6 runs (111 atoms): 319 to 1,133 s each on 4 vCPUs (AMD EPYC, AMD EPYC 9755).", "single points in r²SCAN, then r²SCAN+rVV10, then PBEsol, with the search for lower states, in our DFT code, 15 runs (110 to 111 atoms): 50 to 626 s each on 8 vCPUs (AMD EPYC, AMD EPYC 9755, Intel Xeon).", "single points in HSE06, then DD-PBE0, with the search for lower states, in our DFT code, 11 runs (110 to 111 atoms): 14 to 63 s each on one H200.", "relaxations of the film with the guest taken out, in r²SCAN at the searches' cutoff, in our DFT code, 4 runs (110 atoms): 220 to 370 s each on 4 vCPUs (AMD EPYC, AMD EPYC 9755).", "single points in r²SCAN, with the search for lower states, in our DFT code, 3 runs (110 atoms): 38 to 72 s each on 8 vCPUs (AMD EPYC, AMD EPYC 9755).", "single points in HSE06, then DD-PBE0, with the search for lower states, in our DFT code, 3 runs (111 atoms): 422 to 1,843 s each on 16 vCPUs (AMD EPYC, Intel Xeon).", "single points in HSE06, then DD-PBE0, with the search for lower states, in our DFT code (111 atoms): 33 s on one H100.", "the free atom in r²SCAN, in our DFT code (1 atoms): 24 s on 8 vCPUs (AMD EPYC).", "the free atom in r²SCAN+rVV10, in our DFT code (1 atoms): 32 s on 8 vCPUs (AMD EPYC).", "the free atom in PBEsol, in our DFT code (1 atoms): 15 s on 8 vCPUs (AMD EPYC).", "the free atom in HSE06, in our DFT code (1 atoms): 23 s on 8 vCPUs (AMD EPYC).", "the free atom in DD-PBE0, in our DFT code (1 atoms): 116 s on 8 vCPUs (Intel Xeon).", "the guest's own crystal, relaxed in r²SCAN, in our DFT code (1 atoms): 11 s on 8 vCPUs (AMD EPYC).", "the guest's own crystal, relaxed in r²SCAN+rVV10, in our DFT code (1 atoms): 14 s on 8 vCPUs (AMD EPYC).", "the guest's own crystal, relaxed in PBEsol, in our DFT code (1 atoms): 8 s on 8 vCPUs (AMD EPYC)."]}